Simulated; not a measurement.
{"formula": "BaPt2O6", "space_group": "P-31m", "property": "band gap", "method": {"name": "HSE06, without phonons or spin–orbit coupling", "program": "dft", "known_error": "In our tests HSE06 left no gap in two magnets that are measured to have one of about 1 eV or more."}, "notes": ["The calculation keeps the crystal's symmetry, so it could miss a gap that needs orbitals or charges to order, or atoms to pair.", "Spin–orbit coupling, which is left out, can open a gap in a partly filled 4d or 5d shell.", "The remaining notes are on the crystal's structure and ground state.", "Without a U, r²SCAN can turn an insulating oxide or halide with moments into a metal.", "The magnetic orders were compared without spin–orbit coupling, which is strong on Pt, and can change which is lowest.", "r²SCAN can give a metal moments that are too large, or that the real one lacks, and can choose the wrong order."], "caution": "The crystal's structure or ground state is in some doubt; see the notes after the results.", "structure": {"cell": {"a": 5.273, "c": 5.731}, "sites": [["Ba", "1a", 0, 0, 0], ["Pt", "2d", "1/3", "2/3", 0.5], ["O", "6k", 0.3779, 0, 0.3107]], "relaxed_in": "r²SCAN", "starting_structure": "a calculated one from the Open Quantum Materials Database"}, "values": {"band_gap_eV": 0.0, "sizes_of_the_largest_moments_within_atomic_spheres_μB": {"Pt": 0.32, "O": 0.18}}, "ground_state": {"method": "r²SCAN", "program": "dft", "energy_above_hull_meV_per_atom": 45, "band_gap_eV": 0.0, "band_gap_with_spin_orbit_eV": 0.0, "magnetic_order": "antiferromagnetic"}, "notes_on_the_results": {"notes": ["The bands touch, cross or nearly do, so any gap is under 0.05 eV.", "The band edges aren't followed once the gap has closed, so how far the bands overlap or have crossed is unknown.", "The remaining notes are on the crystal's structure and ground state.", "The Pt ions lie on a symmetry axis and, by a rough count from the net moment, may have their d level partly filled, and no run started from a Jahn–Teller distortion that alternates from ion to ion. So r²SCAN could have missed a gap that needs such a distortion, or an order of the orbitals or charges.", "Spin–orbit coupling takes the ground state's density of states at the Fermi level from 0.08 to 0.40 per eV per atom."]}, "run_times": {"this_property": ["HSE06 single point with band energies (18 atoms, 75 k-points, bands at 6 k-points, spin-polarised): 65 s on 16 vCPUs (AMD EPYC).", "PBEsol+U single point, 6 runs (18 atoms, 12 k-points, spin-polarised): 6 to 11 s each on 4 vCPUs (AMD EPYC), summing to 51 s.", "PBEsol+U search for the lowest filling of the orbitals (18 atoms, 12 k-points, spin-polarised, light settings): 4 s on 4 vCPUs (AMD EPYC).", "HSE06 single point with band energies (18 atoms, 75 k-points, bands at 6 k-points, spin-polarised): 3.3 min on 32 vCPUs (AMD EPYC).", "Together these used 2.1 vCPU-hours."]}}